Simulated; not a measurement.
{"formula": "V2Co12P7", "space_group": "P-6", "property": "Bader charges", "method": {"name": "r²SCAN, with Bader's analysis of the density", "program": "our DFT code", "known_error": "In our tests on over 100 crystals, our DFT code's and VASP's mean charges of an element differed by 0.01 e in the median, and by about 0.3 e at most, in perchlorates, where our DFT code's match a calculation with all the electrons."}, "notes": ["Sites are numbered by element in the order of the structure's list, and are given only where an element's atoms differ by 0.05 e or more.", "A Bader charge is not an oxidation state: in a salt it's usually smaller, and in an alloy it also counts how the atoms share the space.", "Our own script averages the atoms' charges, and gives any maximum of the density on a bond between two like atoms of a non-metal or metalloid to those atoms.", "Electrons between the atoms, as in an electride, count as an atom's unless the density has a maximum there.", "The remaining notes are on the crystal's structure and ground state.", "r²SCAN puts the magnetic metals Cr, Fe and Co too low in energy beside many of their compounds, so one that has been made can seem unstable, most of all where that element is among its competing phases.", "r²SCAN can give a metal moments that are too large, or that the real one lacks, and can choose the wrong order."], "values": {"mean_charges_e": {"V": 1.25, "Co": 0.15, "P": -0.61}, "charges_of_unlike_sites_e": {"Co1": 0.08, "Co2": 0.06, "Co3": 0.05, "Co4": 0.41, "P1": -0.46, "P2": -0.62, "P3": -0.66}, "mean_basin_volumes_Å3": {"V": 10.3, "Co": 9.9, "P": 13.2}}, "structure": {"cell": {"a": 8.757, "c": 3.493}, "sites": [["V", "1a", 0, 0, 0], ["V", "1d", "1/3", "2/3", 0.5], ["Co", "3j", 0.0956, 0.3951, 0], ["Co", "3j", 0.3892, 0.2171, 0], ["Co", "3k", 0.0549, 0.7711, 0.5], ["Co", "3k", 0.541, 0.1172, 0.5], ["P", "1e", "2/3", "1/3", 0], ["P", "3j", 0.0902, 0.6338, 0], ["P", "3k", 0.2504, 0.0447, 0.5]], "relaxed_in": "r²SCAN", "starting_structure": "a guess, made by putting other elements into another crystal's structure, and relaxing or resizing it with learned potentials"}, "ground_state": {"method": "r²SCAN", "program": "our DFT code", "energy_above_hull_meV_per_atom": 19, "magnetic_order": "ferromagnetic"}, "run_times": {"this_property": ["Our DFT code, r²SCAN single point with Bader charges (21 atoms, 504 k-points, spin-polarised): 3.7 min on 16 vCPUs (Intel Xeon)."]}}